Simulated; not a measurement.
{"formula": "PrAs", "space_group": "Fm-3m", "property": "relaxed structure and ground state", "method": {"name": "vdW-DF2", "program": "VASP 6.6.1", "in_general": "The crystal is relaxed with density functional theory in VASP, a plane-wave PAW code, using vdW-DF2, a nonlocal van der Waals functional, with spin. DFT starts from a learned potential's guess (PET-MAD or PET-OMat) where that lies near the starting structure, and from the starting structure too where the guess goes far. A few collinear magnetic orders are tried wherever a moment survives, and the relaxation keeps the starting symmetry unless such an order lowers it. All this is at 0 K, for perfectly ordered crystals, without zero-point energy, spin–orbit coupling or a Hubbard U. VASP gives the energies, forces and stresses, and our own optimiser moves the atoms and the cell, with the stress corrected for the finite cutoff.", "caveats": ["Holding 4f in the core can leave false steps in formation energy against La and Lu, which keep it in the valence. We haven't measured them in vdW-DF2. A frozen 4f shell overstates the lanthanides' contraction. In our r²SCAN tests against measured cells, insulators' volumes were typically 2% too large with Pr or Nd and 1 to 2% too small with Dy to Tm, against 0.5% too large with Y, La or Lu.", "Our PAW files hold the 4f electrons of Pr in the core, as those of a trivalent ion, so its 4f moments and levels are left out unless a method treats that shell by name."]}, "notes": ["Pr is calculated as trivalent, with its 4f electrons held in the core, so their moment and levels are left out.", "Holding 4f in the core can leave false steps in formation energy against La and Lu, which keep it in the valence. We haven't measured them in vdW-DF2. A frozen 4f shell overstates the lanthanides' contraction. In our r²SCAN tests against measured cells, insulators' volumes were typically 2% too large with Pr or Nd and 1 to 2% too small with Dy to Tm, against 0.5% too large with Y, La or Lu."], "values": {"volume_Å3_per_atom": 30.42, "density_g_per_cm3": 5.89, "formation_energy_eV_per_atom": -1.525, "band_gap_eV": 0.0, "magnetic_order_without_4f_moments": "none"}, "structure": {"cell": {"a": 6.243}, "sites": [["Pr", "4a", 0, 0, 0], ["As", "4b", 0.5, 0.5, 0.5]], "relaxed_in": "vdW-DF2", "starting_structure": "a measured one from the Crystallography Open Database", "before_relaxation": {"space_group": "Fm-3m", "cell": {"a": 5.997}, "sites": [["Pr", "4a", 0, 0, 0], ["As", "4b", 0.5, 0.5, 0.5]]}}, "measured": ["Measured at an unlisted temperature: a = 5.997 Å (Wyckoff, Crystal Structures, volume 1, 1963; COD 9008698). The relaxed volume is 12.8% larger."], "notes_on_the_results": {"notes": ["Relaxed PrAs: space group Fm-3m, 2 atoms in the primitive cell, 30.42 Å³ per atom, 5.89 g/cm³", "Neighbours: Pr has 6 As at 3.12 Å [PrAs₆ octahedron]. As has 6 Pr at 3.12 Å.", "Formation energy: −1.525 eV per atom, from double hcp Pr (space group P6_3/mmc) and grey As (space group R-3m).", "Magnetism: no moments. No lower state came from starting with parallel spins. Pr's 4f moment is left out, since its 4f electrons are held in the core.", "Band gap (vdW-DF2): none, as the valence and conduction bands overlap, by at least 0.48 eV. The density of states at the Fermi level, averaged over about 0.1 eV, is 0.09 per eV per atom."]}, "run_times": {"this_calculation": ["VASP, vdW-DF2 single point, 3 runs (2 atoms, light settings): from 11 s (4×4×4 k-mesh, spin-polarised) to 20 s (9×9×9 k-mesh, spin-polarised) on 16 vCPUs (AMD EPYC), summing to 50 s.", "The learned potential PET-OMat, finite-difference Hessian to precondition DFT's relaxation, 2 runs (2 atoms): 12 to 13 s each on 4 vCPUs (AMD EPYC).", "VASP, vdW-DF2 relaxation, 2 runs (2 atoms, 3 steps): 41 s (9×9×9 k-mesh) and 67 s (12×12×12 k-mesh) on 16 vCPUs (AMD EPYC).", "VASP, vdW-DF2 single point with band energies (2 atoms, 9×9×9 k-mesh, bands at 311 k-points): 41 s on 16 vCPUs (AMD EPYC).", "Together these used 55 vCPU-minutes."]}}